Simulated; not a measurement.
{"formula": "La3Ir2PdSn3", "space_group": "P-62m", "property": "electric field gradients and quadrupole couplings", "method": {"name": "r²SCAN", "program": "our DFT code", "known_error": "These runs use's own PAW data, which differ from the ground state's."}, "notes": ["The gradients are for atoms at rest. Vzz is the tensor's principal value of largest size. A coupling is the size of eQVzz/h, for the isotope's tabulated quadrupole moment Q (Stone, IAEA, INDC(NDS)-0833, 2021).", "Spin–orbit coupling is left out, which can move the gradients at and beside Ir and Sn. In our tests it moved some heavy elements' by next to nothing, and Bi's in Bi₂Se₃ by over half."], "caution": "Some of these results are doubtful; see the notes after them.", "values": {"sites": {"La": {"Vzz_1e21_V_per_m2": -10.1, "asymmetry": 0.18, "isotope": "139La", "quadrupole_coupling_size_MHz": 50.2, "highest_NQR_line_MHz": 10.7}, "Ir": {"Vzz_1e21_V_per_m2": 42.0, "asymmetry": 0.0, "Vzz_axis": "along c", "isotope": "191Ir", "quadrupole_coupling_size_MHz": 829, "highest_NQR_line_MHz": 414}, "Pd": {"Vzz_1e21_V_per_m2": 1.01, "asymmetry": 0.0, "isotope": "105Pd", "quadrupole_coupling_size_MHz": 16.1, "highest_NQR_line_MHz": 4.84}, "Sn": {"Vzz_1e21_V_per_m2": 10.5, "asymmetry": 0.08}}}, "structure": {"cell": {"a": 7.569, "c": 4.23}, "sites": [["La", "3f", 0.4194, 0, 0], ["Ir", "2d", "1/3", "2/3", 0.5], ["Pd", "1a", 0, 0, 0], ["Sn", "3g", 0.7493, 0, 0.5]], "relaxed_in": "r²SCAN", "starting_structure": "a calculated one from the Open Quantum Materials Database"}, "ground_state": {"method": "r²SCAN", "program": "our DFT code", "energy_above_hull_meV_per_atom": 25, "magnetic_order": "none"}, "notes_on_the_results": {"notes": ["By Löwdin's projections in our DFT code, Ir's d orbitals hold 8.16 electrons, and dxy + dx²−y² − (dxz + dyz)/2 − dz² is −0.01, with z along the axis of Vzz. These counts move charge from anions to cations, so they compare only between sites with like neighbours, and to about 0.03 electron. A positive imbalance makes Vzz more positive, but uneven p orbitals, which aren't counted, often outweigh it.", "The gradient at Pd is what is left of large parts that cancel. In our repeats of gradients over 0.3 × 10²¹ V/m² that passed our other checks, our DFT code's and VASP's sizes differed by over a quarter at 3 of 36 sites of Pd.", "The gradient at Ir is less sure than the known error says.", "At La, Pd and Sn, a coarser mesh of k-points may change the gradient by up to a quarter, or by 0.04 × 10²¹ V/m² where it is small."]}, "run_times": {"this_property": ["Our DFT code, r²SCAN single point with electric field gradients (9 atoms, 2,299 k-points): 2.2 min on 4 vCPUs (Intel Xeon).", "Our DFT code, r²SCAN single point with electric field gradients on a coarser k-mesh as a check (9 atoms, 1,215 k-points): 2.1 min on 4 vCPUs (Intel Xeon).", "Our DFT code, r²SCAN single point (9 atoms, 588 k-points): 46 s on 4 vCPUs (AMD EPYC).", "Together these used 20 vCPU-minutes."]}}